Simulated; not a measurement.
{"formula": "Zr4N5", "space_group": "C2/m", "property": "optical response and colour of a metal", "method": {"name": "r²SCAN", "program": "dft", "known_error": "In our tests on 21 metals, its reflectance near 633 nm missed the measured one by 4 percentage points in the median, but by 19 to 28 in copper, TiN and AuAl₂, and in an earlier test by 38 in VN."}, "notes": ["The spectrum is that of independent particles, without local fields or spin–orbit coupling. The free electrons' damping isn't calculated, but taken as 0.1 eV. The transitions between bands are smeared by 0.1 eV, and their lifetimes, which would smooth peaks and dips, are left out.", "A reflectance is a flat surface's at normal incidence, and the colour is that of its mirror reflection in daylight. They and ε are means over polarisations. The film is free-standing and has that mean ε, and the sunlight is AM1.5G. The sphere is far smaller than the wavelength, and a value for a range is a mean over photon energy. The dip is the lowest clear local minimum from 390 to 750 nm, and its place is only rough.", "The lowest plasmon is taken as the first energy at which ε₁ rises through zero with an ε₂ under 2, or under 5 if that zero is sharp. The strongest peak of energy loss can lie far higher. Over 8 eV ε₁ often grazes zero, so the plasmon can be many eV wide, and another zero could have counted. Its energy hasn't been tested against measurement."], "structure": {"cell": {"a": 10.78, "b": 3.224, "c": 8.121, "beta": 122.56}, "sites": [["Zr", "4i", 0.2327, 0, 0.3178], ["Zr", "4i", 0.4151, 0, 0.1161], ["N", "2a", 0, 0, 0], ["N", "4i", 0.1975, 0, 0.8112], ["N", "4i", 0.3757, 0, 0.6233]], "relaxed_in": "r²SCAN", "starting_structure": "a calculated one from the Open Quantum Materials Database"}, "values": {"unscreened_plasma_energy_of_free_electrons_eV": 2.76, "least_unscreened_plasma_energy_over_polarisations_eV": 1.75, "polarisation_of_plasmon_and_onset": "in the direction in which the crystal conducts best", "lowest_plasmon_eV": 14.9, "interband_onset_eV": null, "reflectance_percent": {"450 nm": 29, "550 nm": 18, "633 nm": 26, "650 nm": 31}, "permittivity_at_633_nm": {"ε1": 3.5, "ε2": 1.1}, "dip_in_reflectance": {"wavelength_nm": 600, "reflectance_percent": 14}, "interband_ε2": {"0.5 eV": 12, "0.75 eV": 16, "1 eV": 8.1, "1.25 eV": 7.0, "1.5 eV": 10, "2 eV": 0.94, "3 eV": 5.7, "5 eV": 6.7}, "colour_CIELAB": {"L*": 50, "a*": 7, "b*": -16, "C*": 17}, "sunlight_absorbed_by_an_opaque_piece_percent": 65, "daylight_through_a_10_nm_film_percent": 83, "width_of_hyperbolic_range_eV": 0.33, "absorption_of_a_small_sphere_in_water_um2_per_um3": {"400 to 700 nm": 7.8, "700 to 1350 nm": 11}, "mean_interband_ε2_from_800_to_2500_nm": 11}, "ground_state": {"method": "r²SCAN", "program": "dft", "energy_above_hull_meV_per_atom": 0, "magnetic_order": "none"}, "notes_on_the_results": {"notes": ["The free electrons' plasma energy is 2.76 eV (3.7 along b, 2.5 at 6° from a and 1.7 nearly perpendicular to the ab plane). The plasmon is given for light polarised in the direction in which the crystal conducts best. That polarisation's ε₁ first rises through zero at 1.49 eV, but with an ε₂ of 3.0 that is too damped to count as a plasmon. With such a loss a zero counts only if its width is under a fifth of its energy, and this one's width is 0.57 eV. The lowest zero that is sharp, or has little loss, is the plasmon at 14.90 eV.", "Up to 8 eV, the mean ε₂ of the transitions between bands has local peaks of 17 at 0.7 eV, 9.9 at 1.4 eV and 8.6 at 3.8 eV. For light polarised in the direction in which the crystal conducts best, the ε₂ of the transitions between bands is already over 1 at 0.3 eV, the lowest energy that is looked at, so no onset is given. A clear window, in which it stays under 1 just above the plasmon, is looked for only where the plasmon lies under 5 eV.", "At 633 nm, by axis, ε is −0.89 + 0.99i at 27° from c, 4.3 + 1.3i along b and 7.2 + 1.1i at 59° from a. Depending on the polarisation, the reflectance runs from 14 to 42%, a contrast of 28 points.", "Between 0.5 and 5 eV, a small sphere of it in water absorbs with its most prominent peak at 1.86 eV, where its cross-section for each volume is 49 μm² per μm³ and ε is −3.3 + 1.4i for the polarisation that absorbs most. The sphere's plasmon needs ε₁ near −3.5 and a small ε₂.", "From 1.62 eV to 1.95 eV the crystal is hyperbolic: ε₁ is negative for one polarisation and positive for another, and in both larger in size than ε₂. The loss matters least at 1.80 eV, where ε is −5.4 + 1.9i at 25° from c and 6.6 + 2.0i at 58° from a. Its lower end is set by the negative ε₁, and just beyond it ε is −14 + 15i at 25° from c. Its upper end is set by the negative ε₁, and just beyond it ε is −0.86 + 0.99i at 27° from c."]}, "run_times": {"this_property": ["r²SCAN single point with independent-particle optics (9 atoms, 525 k-points, 58 empty bands): 18 min on 4 vCPUs (AMD EPYC)."]}}